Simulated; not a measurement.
{"formula": "EuSnI4", "space_group": "C2/m", "property": "magnetic ground state among collinear orders", "method": {"name": "r²SCAN+rVV10", "program": "dft", "known_error": "On compounds whose moments are Eu's in our tests, it told rightly whether a magnet has a net moment or is an antiferromagnet in 40 of 65, gave a net moment to 25 of the 51 antiferromagnets, and gave moments to all 6 that have no magnetic order. Its competing phases and elements may have used any of our builds. Put on one zero, their energies agreed within 0.13 meV per atom in nine of ten, but about one magnetic run in fifty ended in another state."}, "notes": ["The moments are spins alone, and a site's is that within a sphere whose radius is about 0.4 of its atom's shortest bond.", "The values with spin–orbit coupling rest on a further run, with no atom moved and the spins started along c. All the others leave it out.", "r²SCAN can make the volume of a compound of divalent Eu 5% too small.", "r²SCAN puts europium's filled 4f states too high, so the real gap may be much wider than r²SCAN's.", "The ground state's two gaps alone don't show whether spin–orbit coupling has inverted the bands.", "With spin–orbit coupling a gap in r²SCAN+rVV10 is usually too narrow, unless the bands are inverted, so it needn't be nearer the real one than the gap without."], "caution": "Some of these results are doubtful; see the notes after them.", "structure": {"cell": {"a": 16.082, "b": 4.558, "c": 7.95, "beta": 119.82}, "sites": [["Eu", "2a", 0, 0, 0], ["Sn", "2d", 0, 0.5, 0.5], ["I", "4i", 0.1308, 0, 0.4678], ["I", "4i", 0.3693, 0, 0.0404]], "relaxed_in": "r²SCAN+rVV10", "starting_structure": "a calculated one from the Open Quantum Materials Database"}, "values": {"magnetic_order": "ferromagnetic", "kind_of_order_is_decided_in_this_method": false, "net_moment_μB_per_formula_unit": 7.0, "magnetisation_T": 0.32, "site_moments_μB": {"Eu": 6.92}, "with_spin_orbit": {"sizes_of_spin_moments_μB": {"Eu": 6.9}, "net_spin_moment_μB_per_formula_unit": 6.98}, "without_it_on_the_same_k_points": {"sizes_of_spin_moments_μB": {"Eu": 6.92}, "net_spin_moment_μB_per_formula_unit": 7.0}, "list_of_orders": [{"order": "spins opposed in none of the Eu–Eu pairs at 4.56 Å, all at 7.95 Å and none at 8.33 Å", "energy_meV_per_magnetic_atom": -0.1}, {"order": "spins opposed in none of the Eu–Eu pairs at 4.56 Å, all at 7.95 Å and all at 8.33 Å", "energy_meV_per_magnetic_atom": -0.1}, {"order": "spins opposed in none of the Eu–Eu pairs at 4.56 Å, none at 7.95 Å and all at 8.33 Å", "energy_meV_per_magnetic_atom": -0.1}, {"order": "parallel spins", "energy_meV_per_magnetic_atom": 0}, {"order": "spins opposed in all of the Eu–Eu pairs at 4.56 Å, none at 7.95 Å and half at 8.33 Å", "energy_meV_per_magnetic_atom": 2.8}]}, "ground_state": {"method": "r²SCAN+rVV10", "program": "dft", "energy_above_hull_meV_per_atom": 5}, "notes_on_the_results": {"notes": ["By their coarse meshes of k-points, the list's energies can be several meV off.", "The magnetic order is undecided, since the lowest states are too close to rank with confidence. One of them has opposed spins and no net moment, and the values are for another.", "No state is clearly lower than this one, of those found from ten collinear starts. The list's distances and energies, per Eu, are from rougher runs with fewer k-points, on the structure relaxed from parallel spins. With the full k-points, and relaxed only where that promised a gain, the best other state lies 0.1 meV per Eu lower. That is so slight that parallel spins are shown by convention. In the rougher runs, an opposed order at +2.9 meV per Eu has a gap in r²SCAN+rVV10 that is 0.07 eV wider than parallel spins'. The list leaves out further states, from +2.9 up."]}}